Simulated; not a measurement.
{"formula": "CuIn2Se4", "space_group": "C2/m", "property": "Bader charges", "method": {"name": "r²SCAN+rVV10, with Bader's analysis of the density", "program": "our DFT code", "known_error": "In our tests on over 100 crystals, our DFT code's and VASP's mean charges of an element differed by 0.01 e in the median, and by about 0.3 e at most, in perchlorates, where our DFT code's match a calculation with all the electrons."}, "notes": ["Sites are numbered by element in the order of the structure's list, and are given only where an element's atoms differ by 0.05 e or more.", "A Bader charge is not an oxidation state: in a salt it's usually smaller, and in an alloy it also counts how the atoms share the space.", "Our own script averages the atoms' charges, and gives any maximum of the density on a bond between two like atoms of a non-metal or metalloid to those atoms.", "Electrons between the atoms, as in an electride, count as an atom's unless the density has a maximum there."], "structure": {"cell": {"a": 12.628, "b": 3.86, "c": 6.987, "beta": 105.14}, "sites": [["Cu", "2a", 0, 0, 0], ["In", "4i", 0.3032, 0, 0.3245], ["Se", "4i", 0.1125, 0, 0.4213], ["Se", "4i", 0.3765, 0, 0.0126]], "relaxed_in": "r²SCAN+rVV10", "starting_structure": "a calculated one from the Alexandria database"}, "values": {"mean_charges_e": {"Cu": 0.55, "In": 1.12, "Se": -0.7}, "charges_of_unlike_sites_e": {"Se1": -0.77, "Se2": -0.63}, "mean_basin_volumes_Å3": {"Cu": 13.2, "In": 18.8, "Se": 28.4}}, "ground_state": {"method": "r²SCAN+rVV10", "program": "our DFT code", "energy_above_hull_meV_per_atom": 74, "magnetic_order": "none"}, "notes_on_the_results": {"notes": ["The remaining notes are on the crystal's structure and ground state.", "Another structure of this formula, one from the Materials Project in space group I-4, lies 22 meV per atom below the crystal."]}, "run_times": {"this_property": ["Our DFT code, r²SCAN+rVV10 single point with Bader charges (7 atoms, 588 k-points): 17 s on 16 vCPUs (Intel Xeon)."]}}